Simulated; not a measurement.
{"step": "Sc(Me-amd)Cp2* → Sc(CH3NC(CH3)NCH2)Cp2* + H*", "covered_by": "(Cp)*, 4 in the cell, or 2.0 a nm²", "abbreviations": {"Me-amd": "N,N'-dimethylacetamidinate, C4H9N2", "Cp": "cyclopentadienyl, C5H5"}, "face": "Al₃Sc(111)", "about": "Part of a network of reactions for the thermal atomic layer deposition of Al3Sc on itself. The slab was cut from the crystal at rev-vdW-DF2's lattice (a = 4.094 Å), and is 7.3 Å thick, with its lowest 50% of atoms held and Al and Sc outermost. In rev-vdW-DF2 it had the lowest surface energy of 9 endings of 5 low-index faces that aren't polar, each in its smallest cell, at chemical potentials midway between those of the film's equilibria with its two neighbouring solids. In rev-vdW-DF2's tests of this slab with Cl, CO and an adatom, a finer k-mesh than the energies' moved an energy of adsorption by up to 0.03 eV (2.3%), a wider cell (where the site was the same) by 0.04 eV (2.8%), and more held layers by 0.11 eV (7.6%), where the percentages are of those energies' mean size.", "method": "Plane-wave PAW DFT in our DFT code. rev-vdW-DF2 made the structures and vibrations, from starts that learned potentials proposed, and r²SCAN+rVV10, optB88-vdW and RPBE are single points on those structures. optB88-vdW is close kin to rev-vdW-DF2, so their agreement shows little. RPBE has no dispersion, so it binds large fragments too weakly, to the slab and to each other. A star marks what is adsorbed. Energies are electronic, with no zero-point energy unless they say so. PET-MAD ran with D3 dispersion. The slab is Al84Sc28, with its lowest 56 atoms held, in a cell of 2.03 nm² by 27.5 Å, with a dipole correction. Its k-mesh is 2×2 shifted for structures and 2×2 shifted for energies, which are extrapolated from a Gaussian smearing of 0.2 eV. Each energy had a search for lower electronic states. rev-vdW-DF2's also tested for a magnet, and the other methods have spin only where it found one. In a bond or a structure the slab's atoms are marked (s) and the layer's (l), and z is from the slab's highest atom under the layer alone. Atoms count as bonded within 1.22 times the sum of their covalent radii plus 0.1 Å, and hollows of different stacking aren't told apart. Wavenumbers are with the slab held still, so by the reduced mass the stretch of a bond to one of its atoms is too low, by up to about half where that atom is much the lighter. The layer is held still too, so the stretch of a heavy atom's bond to one of its light atoms can be several times too low. The layer's copies are spectators, and whatever the equation names is added to them. Every structure has that same count, which stay whole on the slab but are arranged anew, and its energy is taken against the layer alone, as its own search arranged it, which needn't be the lowest way. What is added can squeeze the spectators into the rest of a small cell, which can cost more than on a wide face at this coverage. Only a metal atom that is added, bare or in a complex, may bond to spectators, and not if one of its ligands is their like. Any other bond to one counts as another species, and so as another step. Whether such a layer would form, or last at a process's temperature, isn't tested here. Each reactant and product is at its lowest found, in a cell of its own with the whole layer. But Sc(Me-amd)Cp2* was sought by landing the free molecule, so a lower form may lie behind a barrier. A path may pass through such a form, and the values still count from the given one.", "the_layer_alone_in_rev-vdW-DF2": {"copies_by_their_bonds": {"C to 1 Sc (×5)": 4}}, "search": "The learned potential PET-MAD began 18 scans and 40 guesses with the bonds half made, tried tops in 64 further arrangements of the spectators, and refined the lowest. A further search put DFT's top on the clean face among the spectators. DFT tried only the lowest few paths, and a lower one may exist. Moves between sites, of the spectators too, are taken to be faster than the step.", "known_errors": ["Against 15 barriers of small molecules on Ru, Rh, Ir and NiAl, derived from measurements (three are those of functionals that match molecular beams, one of them RPBE), the mean absolute error was 0.41 eV (46% of the mean size) in rev-vdW-DF2, 0.50 (55%) in r²SCAN+rVV10, 0.35 (39%) in optB88-vdW and 0.16 (18%) in RPBE. On average rev-vdW-DF2 put the 7 from the gas 0.56 eV (77%) too low, the 5 splittings on the surface 0.29 eV (31%) too low and the 3 recombinations 0.28 eV (22%) too high. In rev-vdW-DF2, 29 differences between them of over 0.2 eV (0.87 on average) were 58% off, and 86% had the right sign. So rev-vdW-DF2 missed our pass mark (0.2 eV and 25%, with differences under 50% off and 85% right in sign). RPBE met it. Trends between faces are barely tested. No measured case had a halogen, a precursor or a large ligand, or was on Mo or a silicide.", "In all 26 whole reactions that were checked against tabulated enthalpies (of metal halides, carbonyls and RuO₄), all four methods put the way from the gaseous precursor to the film too far uphill, by a mean 1.6 to 1.9 eV a molecule (47% to 57% of the mean size). Their spread doesn't show this error, and how it's shared among the steps is unknown.", "That check is of clean faces. Among spectators only two values were checked, water's binding among O on Ru and CO's barrier to burning among O on Rh (with 0.44 of a layer, against the measured 0.5), and the mean absolute error was 0.18 eV (20% of the mean size) in rev-vdW-DF2, 0.33 (37%) in r²SCAN+rVV10, 0.18 (21%) in optB88-vdW and 0.27 (30%) in RPBE. These are too few for a pass.", "A lower arrangement may exist. A fragment that is no step's reactant has seldom had such a start.", "Of 161 random states and tops on covered faces, a search twice as long from another seed found one lower by over 0.1 eV for 29 (18%), by 1.12 eV at most, and only a higher one for 25. It found one for 1 of the 2 that had none.", "In 14 random cases with no spin in the narrower cells, VASP's r²SCAN+rVV10 gave the saddles' heights over their two ends within 0.008 eV of this program's on average (1.0% of their mean size), and 0.04 eV at worst."], "outcome": "The top is a saddle that was converged on DFT's forces, with a negative curvature along its mode. DFT relaxations from its two sides gave the structures before and after it. Those could stop at 0.05 eV/Å, so either may be a shelf and no true minimum.", "top_above_the_reactants_eV": {"covered": {"rev-vdW-DF2": 1.14, "r²SCAN+rVV10": 1.22, "optB88-vdW": 1.14, "RPBE": 1.34, "range": "0.20 eV, 17% of their mean size (0.08 eV without RPBE)"}, "clean": {"rev-vdW-DF2": 1.26, "r²SCAN+rVV10": 1.34, "optB88-vdW": 1.22, "RPBE": 1.27}}, "top_above_the_free_molecule_eV": {"covered": {"rev-vdW-DF2": 0.1, "r²SCAN+rVV10": 0.17, "optB88-vdW": -0.17, "RPBE": 1.84, "range": "2.01 eV, 353% of their mean size (0.34 eV without RPBE)", "signs": "differ"}, "clean": {"rev-vdW-DF2": 0.01, "r²SCAN+rVV10": 0.04, "optB88-vdW": -0.1, "RPBE": 1.41}}, "rise_of_the_top_from_the_clean_face_eV": {"rev-vdW-DF2": 0.1, "r²SCAN+rVV10": 0.13, "optB88-vdW": -0.07, "RPBE": 0.44, "range": "0.51 eV, 276% of their mean size (0.20 eV without RPBE)", "signs": "differ"}, "rates": {"about": "By transition-state theory, at kT/h over the highest in free energy of the top and the two sides, with no tunnelling, diffusion or count of equivalent paths. Where two fragments meet, a constant is per site, and is to be multiplied by both coverages. The adsorbate's atoms vibrate harmonically on a rigid slab, with imaginary modes and those under 50 cm⁻¹ raised to that, which understates the entropy of what is loosely bound. They leave out the layer's own vibrations and the entropy of its arrangements. The products apart have no energy here, so no rise to them is counted.", "°C": [200, 300, 400], "forward": {"rev-vdW-DF2_zero_point_change_to_the_top_eV": -0.18, "rev-vdW-DF2_prefactor_over_the_top_at_300_°C_per_s": "4.7e+11", "log10_rate_constant_per_s": {"rev-vdW-DF2": [1.3, 3.2, 4.5], "r²SCAN+rVV10": [0.6, 2.5, 3.9], "optB88-vdW": [1.4, 3.2, 4.5], "RPBE": [-0.8, 1.4, 3.0], "range": [2.2, 1.8, 1.5], "range_without_RPBE": [0.8, 0.7, 0.6]}}, "from_the_gas": {"about": "Of an ideal gas that is trapped at every collision, and then either leaves or takes this step, on 15 sites a nm². It assumes a free way to where the path begins, which may be a ready hole in the layer, so the real chance may be orders of magnitude lower.", "collisions_per_site_and_s_at_10_Pa": [5000.0, 4500.0, 4200.0], "log10_chance_per_collision_if_the_way_in_is_free": {"rev-vdW-DF2": [-7.0, -6.9, -6.8], "r²SCAN+rVV10": [-7.7, -7.5, -7.3], "optB88-vdW": [-4.1, -4.5, -4.8], "RPBE": [-25.5, -22.2, -19.8], "range": [21.4, 17.7, 15.0], "range_without_RPBE": [3.6, 3.0, 2.5]}}}, "in_rev-vdW-DF2": {"apart": {"Sc(Me-amd)Cp2*": "C to 1 Sc"}, "along_the_path": {"before": {"eV_against_the_top_on_the_structures_mesh": -1.12, "parting_C2–H4_Å": 1.11, "bonded": "no bond to the slab"}, "top": {"eV_against_the_top_on_the_structures_mesh": 0.0, "parting_C2–H4_Å": 1.99, "bonded": "H to 1 Al and 1 Sc"}, "after": {"eV_against_the_top_on_the_structures_mesh": -0.07, "parting_C2–H4_Å": 2.67, "bonded": "H to 2 Al and 1 Sc"}}, "at_the_top": {"bonds_to_the_slab_Å": {"H4–Al(s)": [1.82], "H4–Sc(s)": [2.08]}, "own_bonds_Å": {"Sc1–N6": 2.28, "C2–N6": 1.33, "Sc1–C7": 2.7, "N6–C7": 1.37, "C7–C8": 1.5, "Sc1–N12": 2.21, "C7–N12": 1.32, "N12–C13": 1.45, "Sc1–C17": 2.48, "Sc1–C19": 2.47, "C17–C19": 1.42, "Sc1–C21": 2.48, "C19–C21": 1.42, "Sc1–C23": 2.5, "C21–C23": 1.42, "Sc1–C25": 2.5, "C17–C25": 1.42, "C23–C25": 1.42, "Sc1–C27": 2.52, "Sc1–C29": 2.48, "C27–C29": 1.42, "Sc1–C31": 2.47, "C29–C31": 1.42, "Sc1–C33": 2.49, "C31–C33": 1.42, "Sc1–C35": 2.52, "C27–C35": 1.42, "C33–C35": 1.42}, "bader_charge_e": -0.48, "bader_charges_e": {"Sc1": 1.77, "C2": 0.48, "N6": -1.25, "C7": 0.96, "C8": -0.0, "N12": -1.18, "C13": 0.35, "C17": -0.14, "C19": -0.16, "C21": -0.14, "C23": -0.15, "C25": -0.13, "C27": -0.12, "C29": -0.17, "C31": -0.21, "C33": -0.13, "C35": -0.16}, "work_function_eV": {"the_layer_alone": 3.96, "with_it": 3.41}, "wavenumbers_cm-1": "254i 24 39 47 51 53 59 67 75 98 99 110 129 136 196 207 217 222 233 244 252 279 296 308 344 352 359 391 447 521 558 568 600 605 608 609 682 764 770 771 779 783 789 803 829 832 833 835 870 874 882 914 939 951 986 1001 1001 1007 1011 1034 1048 1050 1053 1056 1073 1098 1118 1124 1126 1151 1234 1249 1282 1352 1352 1355 1358 1360 1365 1396 1413 1419 1422 1423 1428 1432 1444 1448 1468 1534 2897 2900 2945 2945 2952 2997 3009 3058 3112 3118 3119 3121 3134 3137 3140 3147 3161 3172", "to_the_nearest_spectators_Å": ["H3–H(l) 2.05", "H34–H(l) 2.12", "C33–H(l) 3.27"], "structure_Å": "Sc1 0.00 0.00 4.74; C2 1.93 -2.05 2.74; H3 1.12 -2.73 2.50; H4 1.76 -1.53 0.83; H5 2.95 -2.43 2.63; N6 1.64 -1.01 3.53; C7 2.61 -0.23 4.10; C8 4.07 -0.49 3.87; H9 4.35 -1.46 4.31; H10 4.69 0.29 4.32; H11 4.30 -0.55 2.79; N12 2.10 0.69 4.89; C13 2.91 1.65 5.60; H14 2.25 2.36 6.13; H15 3.56 1.17 6.35; H16 3.55 2.24 4.92; C17 0.34 -0.73 7.08; H18 1.07 -0.21 7.70; C19 -1.03 -0.39 6.94; H20 -1.53 0.44 7.44; C21 -1.62 -1.33 6.06; H22 -2.67 -1.34 5.74; C23 -0.62 -2.24 5.64; H24 -0.76 -3.06 4.95; C25 0.59 -1.87 6.28; H26 1.55 -2.37 6.15; C27 -2.04 1.47 4.47; H28 -2.84 1.43 5.21; C29 -1.93 0.65 3.32; H30 -2.64 -0.11 3.00; C31 -0.75 1.03 2.62; H32 -0.34 0.53 1.74; C33 -0.12 2.07 3.36; H34 0.82 2.55 3.10; C35 -0.91 2.33 4.51; H36 -0.71 3.08 5.27; Sc(s) 3.23 -2.27 -0.46; Al(s) 1.12 -0.37 -0.42; H(l) 0.16 -4.53 2.28; H(l) 1.99 4.00 2.11; H(l) -0.57 5.19 2.50"}}, "notes": ["In RPBE the reactant lies above the free molecule at this structure, so barriers and rates from that state mean little there."], "doubts": ["The barrier to getting through the layer from the gas has no estimate here, and may be what limits this step."], "run_times": ["a search for a fragment's layers with the learned potential PET-MAD (192 atoms): 4,096 s on 16 vCPUs (AMD EPYC).", "anneals by molecular dynamics, and relaxations with a learned potential, and not DFT (152 atoms): 189 s on one shared H100.", "relaxations with a learned potential, and not DFT (152 atoms): 2 s on one shared H100.", "rev-vdW-DF2 relaxation of a slab in our DFT code, 4 runs (152 atoms): 259 to 487 s each on 16 vCPUs (AMD EPYC).", "rev-vdW-DF2 single point on a slab in our DFT code, with a search for lower electronic states, 4 runs (152 to 188 atoms): 66 to 273 s each on 16 vCPUs (AMD EPYC, Intel Xeon).", "a search for a fragment's poses with the learned potential PET-MAD (148 atoms): 2,035 s on 16 vCPUs (AMD EPYC).", "a search for a step's saddles with the learned potential PET-MAD, 3 runs (148 to 188 atoms): 1,645 to 2,992 s each on 16 vCPUs (AMD EPYC, Intel Xeon).", "a search for a fragment's poses among spectators with the learned potential PET-MAD (188 atoms): 1,022 s on 16 vCPUs (Intel Xeon).", "rev-vdW-DF2 search for a saddle and its ends in our DFT code, with the learned potential PET-MAD choosing the steps, 2 runs (188 atoms): 1,926 to 1,930 s each on 16 vCPUs (AMD EPYC, Intel Xeon).", "r²SCAN+rVV10 single point on a slab in our DFT code, with a search for lower electronic states, 2 runs (152 to 188 atoms): 326 to 327 s each on 16 vCPUs (Intel Xeon).", "optB88-vdW single point on a slab in our DFT code, with a search for lower electronic states, 2 runs (152 to 188 atoms): 58 to 154 s each on 16 vCPUs (AMD EPYC, Intel Xeon).", "RPBE single point on a slab in our DFT code, with a search for lower electronic states, 2 runs (152 to 188 atoms): 64 to 76 s each on 16 vCPUs (Intel Xeon).", "rev-vdW-DF2 force constants of an adsorbate by finite differences in our DFT code, 6 runs (188 atoms): 1,270 to 1,915 s each on 16 vCPUs (AMD EPYC, Intel Xeon)."]}